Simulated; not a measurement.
{"formula": "Rb2Li2PuO6", "space_group": "R-3m", "property": "band gap", "method": {"name": "HSE06, without phonons or spin–orbit coupling", "program": "dft", "known_error": "In our three tests on gaps that end in an empty f level, HSE06 without spin–orbit coupling lay 0 to 1.1 eV above the measured optical gap."}, "notes": ["Spin–orbit coupling, which is left out, may narrow this gap, as it does those of UO₃'s forms by 0.4 to 1.0 eV (Wei et al., 2025).", "Without it, HSE06's gaps for four of those are 0.3 to 1.3 eV wider than the measured ones.", "HSE06 with spin–orbit coupling isn't set up here for magnets.", "The remaining notes are on the crystal's structure and ground state.", "The ground state's two gaps alone don't show whether spin–orbit coupling has inverted the bands.", "r²SCAN can choose the wrong magnetic order, or give one to a crystal that really has none."], "caution": "Some of these results are doubtful; see the notes after them.", "structure": {"cell": {"a": 5.913, "c": 17.158}, "sites": [["Rb", "6c", 0, 0, 0.2191], ["Li", "6c", 0, 0, 0.4045], ["Pu", "3a", 0, 0, 0], ["O", "18h", 0.1532, 0.8468, 0.0684]], "relaxed_in": "r²SCAN", "starting_structure": "a calculated one from the Alexandria database"}, "values": {"band_gap_eV": 2.49, "gap_type": "direct", "valence_top_at": "Γ", "conduction_bottom_at": "Γ", "least_direct_gap_eV": 2.49, "band_gap_with_spin_orbit_eV": null}, "ground_state": {"method": "r²SCAN", "program": "dft", "energy_above_hull_meV_per_atom": 110, "band_gap_eV": 0.66, "band_gap_with_spin_orbit_eV": 0.43, "magnetic_order": "ferrimagnetic"}, "notes_on_the_results": {"notes": ["HSE06 loses the moments that r²SCAN has, so its result is for a state without any."]}, "run_times": {"this_property": ["HSE06 single point with band energies (11 atoms, 50 k-points, bands at 2 k-points, spin-polarised): 49 s on 16 vCPUs (AMD EPYC)."]}}